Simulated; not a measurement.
{"material": "CuPd(110) on Ta-ended TaB₂(0001) (aluminium diboride structure)", "family": "metal films on borides", "design": {"metal": "CuPd(110)", "substrate": "TaB2(0001):Ta"}, "interface": "CuPd(110) on Ta-ended TaB₂(0001) (aluminium diboride structure)", "metal_structure": "caesium chloride", "model": "A clean film on a clean face, at 0 K. It is strained to a common cell with at least six of its atoms to a layer, and never to a smaller one or a multiple of that, even where the two lattices match, so it usually meets the face at many different sites. The work of adhesion is the work to part them, or twice the metal's surface energy if that is less. The contact angle follows from it by the Young–Dupré equation.", "method": "r²SCAN+rVV10 with PAW at 450 eV, in the DFT code. The learned potential PET-MAD searched for the face's reconstruction and the film's placing, and DFT relaxed the lowest that it found, with the ceramic's lower half held and the film's outer layers rigid. There is no dipole correction. Each material's crystal and surface energy, and an insulator's band edges, were calculated once beforehand, and aren't among this design's timed runs.", "check_against_measurements": {"summary": "The work of adhesion was compared with published wetting, mostly read at second hand (Samsonov 1973, Passerone 2006 and 2007, and others). Nearly all is of liquid drops, whose works were divided by 0.78, the median ratio of the liquids' measured tensions to the calculated surface energies. On 18 pairs, changes were 1.21 J/m² off, against 1.36 for predicting none. All 18 were calculated to wet fully, though 13 were measured at over 90°, perhaps on oxidised faces. Each value is then twice the metal's surface energy, whatever the substrate. With one disputed pair, Cu on TiB₂, the method is no better than predicting no change. The height is unchecked. Those pairs are all on TiB₂, ZrB₂ and HfB₂, so the other borides are unchecked, as are films of Sb, Bi and compounds.", "properties": {"work of adhesion": {"bar": "missed, with an error in a change of 1.21 J/m² where at most 0.45 was allowed, and 55% of signs right where 80% were needed", "least_change_taken_as_resolved": "1.3 J/m²"}}}, "known_limit": "The work to part is the strained film's, while the metal's surface energy is the unstrained one. The contact angle, the cap on the work of adhesion and any interface energy therefore mix the two, and may be biased where the strain changes the film's area by over 5%, as it does in this cell. The size of that bias wasn't calculated.", "warnings": ["The film is perfectly ordered, and none of its elements is let gather at a face. Its contact angle is only formal."], "caution": "Some of these results are doubtful; see the notes after them.", "work_of_adhesion_J_per_m2": 3.9, "work_to_part_J_per_m2": 4.82, "work_to_part_before_sides_relax_J_per_m2": 5.16, "work_to_part_by_PET_MAD_J_per_m2": 4.0, "given_back_as_sides_relax_J_per_m2": {"film": 0.27, "ceramic": 0.06}, "contact_angle_degrees": 0, "metal_surface_energy_J_per_m2": 1.95, "ceramic_surface_energy_mean_of_both_faces_J_per_m2": 2.98, "first_layer_above_highest_ceramic_atom_angstrom": 2.11, "first_layer_to_nearest_ceramic_atom": {"Cu–B": {"least_angstrom": 3.68, "mean_angstrom": 3.74, "film_atoms": 6, "film_atoms_near_the_least": 6, "near_means_within_angstrom": 0.35}, "Cu–Ta": {"least_angstrom": 2.5, "mean_angstrom": 2.59, "film_atoms": 6, "film_atoms_near_the_least": 6, "near_means_within_angstrom": 0.35}, "Pd–B": {"least_angstrom": 3.67, "mean_angstrom": 3.73, "film_atoms": 6, "film_atoms_near_the_least": 6, "near_means_within_angstrom": 0.35}, "Pd–Ta": {"least_angstrom": 2.5, "mean_angstrom": 2.54, "film_atoms": 6, "film_atoms_near_the_least": 6, "near_means_within_angstrom": 0.35}}, "in_the_top_angstrom_of_a_cell_of_the_bare_face": "1 Ta", "area_angstrom2": 82.5, "film_principal_strains": [0.062, 0.0406], "angle_as_laid_between_film_shortest_in_plane_bond_and_face_shortest_repeat_degrees": 19.1, "k_mesh": [5, 2, 1], "crystals": ["CuPd is indexed in Pm-3m, with a = 2.966 Å, as DFT relaxed it. It started from the Crystallography Open Database's entry 9008813, which PET-MAD relaxed first."], "structure_relaxed_by_PET_MAD": {"cell_angstrom": [[-0.0, 5.346, 0.0], [-15.431, 0.0, 0.0], [0.0, 0.0, 27.544]], "elements": ["B", "B", "B", "B", "B", "B", "B", "B", "B", "B", "B", "B", "B", "B", "B", "B", "B", "B", "B", "B", "Ta", "Ta", "Ta", "Ta", "Ta", "Ta", "Ta", "Ta", "Ta", "Ta", "B", "B", "B", "B", "B", "B", "B", "B", "B", "B", "B", "B", "B", "B", "B", "B", "B", "B", "B", "B", "Ta", "Ta", "Ta", "Ta", "Ta", "Ta", "Ta", "Ta", "Ta", "Ta", "B", "B", "B", "B", "B", "B", "B", "B", "B", "B", "B", "B", "B", "B", "B", "B", "B", "B", "B", "B", "Ta", "Ta", "Ta", "Ta", "Ta", "Ta", "Ta", "Ta", "Ta", "Ta", "Pd", "Pd", "Pd", "Pd", "Pd", "Pd", "Cu", "Cu", "Cu", "Cu", "Cu", "Cu", "Pd", "Pd", "Pd", "Pd", "Pd", "Pd", "Cu", "Cu", "Cu", "Cu", "Cu", "Cu", "Pd", "Pd", "Pd", "Pd", "Pd", "Pd", "Cu", "Cu", "Cu", "Cu", "Cu", "Cu", "Pd", "Pd", "Pd", "Pd", "Pd", "Pd", "Cu", "Cu", "Cu", "Cu", "Cu", "Cu"], "positions_angstrom": [[-12.346, 1.782, 5.5], [-13.889, 4.455, 5.5], [-9.259, 1.782, 5.5], [-10.802, 4.455, 5.5], [-6.173, 1.782, 5.5], [-7.716, 4.455, 5.5], [-3.087, 1.782, 5.5], [-4.63, 4.455, 5.5], [-0.0, 1.782, 5.5], [-1.544, 4.455, 5.5], [-10.802, 0.891, 5.5], [-12.345, 3.563, 5.5], [-7.715, 0.891, 5.5], [-9.258, 3.563, 5.5], [-4.629, 0.891, 5.5], [-6.172, 3.563, 5.5], [-1.543, 0.891, 5.5], [-3.086, 3.563, 5.5], [-13.888, 0.891, 5.5], [-15.431, 3.563, 5.5], [-12.345, 5.345, 7.149], [-13.888, 2.673, 7.149], [-9.259, 5.345, 7.149], [-10.802, 2.673, 7.149], [-6.172, 5.345, 7.149], [-7.716, 2.673, 7.149], [-3.086, 5.345, 7.149], [-4.629, 2.673, 7.149], [-0.0, 5.345, 7.149], [-1.543, 2.673, 7.149], [-12.345, 1.782, 8.772], [-13.888, 4.455, 8.772], [-9.259, 1.782, 8.772], [-10.802, 4.455, 8.772], [-6.172, 1.782, 8.772], [-7.716, 4.455, 8.772], [-3.086, 1.782, 8.772], [-4.629, 4.455, 8.772], [-0.0, 1.782, 8.772], [-1.543, 4.455, 8.772], [-10.802, 0.891, 8.772], [-12.345, 3.564, 8.772], [-7.716, 0.891, 8.772], [-9.259, 3.564, 8.772], [-4.629, 0.891, 8.772], [-6.172, 3.564, 8.772], [-1.543, 0.891, 8.772], [-3.086, 3.564, 8.772], [-13.888, 0.891, 8.772], [-0.0, 3.564, 8.772], [-12.344, -0.002, 10.434], [-13.886, 2.669, 10.431], [-9.258, 0.004, 10.435], [-10.802, 2.674, 10.427], [-6.169, 0.008, 10.432], [-7.716, 2.676, 10.431], [-3.085, 0.003, 10.428], [-4.63, 2.682, 10.434], [-0.002, -0.007, 10.43], [-1.542, 2.668, 10.432], [-12.335, 1.785, 12.058], [-13.889, 4.443, 12.086], [-9.264, 1.784, 12.081], [-10.806, 4.46, 12.088], [-6.176, 1.802, 12.08], [-7.706, 4.465, 12.076], [-3.088, 1.787, 12.079], [-4.622, 4.472, 12.069], [0.002, 1.765, 12.09], [-1.55, 4.445, 12.07], [-10.8, 0.895, 12.091], [-12.34, 3.569, 12.084], [-7.712, 0.904, 12.085], [-9.266, 3.565, 12.058], [-4.622, 0.908, 12.074], [-6.176, 3.582, 12.089], [-1.548, 0.882, 12.071], [-3.083, 3.571, 12.082], [-13.897, 0.88, 12.07], [-15.426, 3.546, 12.075], [-12.371, 0.041, 13.642], [-13.844, 2.638, 13.642], [-9.233, -0.03, 13.629], [-10.797, 2.686, 13.675], [-6.126, 0.039, 13.632], [-7.762, 2.692, 13.65], [-3.08, 0.013, 13.676], [-4.636, 2.713, 13.628], [-0.043, -0.05, 13.635], [-1.536, 2.649, 13.633], [-1.45, 6.393, 15.813], [-14.985, 8.529, 15.807], [-4.636, 4.455, 15.802], [-9.706, 6.462, 15.848], [-6.513, 7.783, 15.83], [-11.871, 4.371, 15.896], [-3.979, 6.967, 15.864], [-2.091, 9.22, 15.848], [-7.324, 5.271, 15.836], [-12.255, 7.171, 15.801], [-9.296, 9.012, 15.804], [-14.278, 5.753, 15.817], [-2.986, 8.066, 17.941], [-0.478, 4.625, 17.902], [-5.584, 6.168, 17.874], [-10.734, 8.042, 17.901], [-8.14, 4.387, 17.987], [-13.225, 6.248, 17.992], [-3.033, 5.402, 17.827], [-0.37, 7.258, 17.939], [-5.563, 8.858, 17.972], [-10.669, 5.353, 17.942], [-8.131, 7.09, 17.842], [-13.357, 8.916, 17.859], [-1.714, 6.265, 19.946], [-14.573, 8.047, 19.946], [-4.285, 4.483, 19.946], [-9.429, 6.265, 19.946], [-6.857, 8.047, 19.946], [-12.001, 4.483, 19.946], [-4.285, 7.156, 19.946], [-1.714, 8.938, 19.946], [-6.857, 5.374, 19.946], [-12.001, 7.156, 19.946], [-9.429, 8.938, 19.946], [-14.573, 5.374, 19.946], [-3.0, 8.047, 22.044], [-0.428, 4.483, 22.044], [-5.571, 6.265, 22.044], [-10.715, 8.047, 22.044], [-8.143, 4.483, 22.044], [-13.287, 6.265, 22.044], [-2.999, 5.374, 22.044], [-0.428, 7.156, 22.044], [-5.571, 8.938, 22.044], [-10.715, 5.374, 22.044], [-8.143, 7.156, 22.044], [-13.287, 8.938, 22.044]]}, "structure_relaxed_by_DFT": {"cell_angstrom": [[-0.0, 5.346, 0.0], [-15.431, 0.0, 0.0], [0.0, 0.0, 27.544]], "elements": ["B", "B", "B", "B", "B", "B", "B", "B", "B", "B", "B", "B", "B", "B", "B", "B", "B", "B", "B", "B", "Ta", "Ta", "Ta", "Ta", "Ta", "Ta", "Ta", "Ta", "Ta", "Ta", "B", "B", "B", "B", "B", "B", "B", "B", "B", "B", "B", "B", "B", "B", "B", "B", "B", "B", "B", "B", "Ta", "Ta", "Ta", "Ta", "Ta", "Ta", "Ta", "Ta", "Ta", "Ta", "B", "B", "B", "B", "B", "B", "B", "B", "B", "B", "B", "B", "B", "B", "B", "B", "B", "B", "B", "B", "Ta", "Ta", "Ta", "Ta", "Ta", "Ta", "Ta", "Ta", "Ta", "Ta", "Pd", "Pd", "Pd", "Pd", "Pd", "Pd", "Cu", "Cu", "Cu", "Cu", "Cu", "Cu", "Pd", "Pd", "Pd", "Pd", "Pd", "Pd", "Cu", "Cu", "Cu", "Cu", "Cu", "Cu", "Pd", "Pd", "Pd", "Pd", "Pd", "Pd", "Cu", "Cu", "Cu", "Cu", "Cu", "Cu", "Pd", "Pd", "Pd", "Pd", "Pd", "Pd", "Cu", "Cu", "Cu", "Cu", "Cu", "Cu"], "positions_angstrom": [[-12.346, 1.782, 5.5], [-13.889, 4.455, 5.5], [-9.259, 1.782, 5.5], [-10.802, 4.455, 5.5], [-6.173, 1.782, 5.5], [-7.716, 4.455, 5.5], [-3.087, 1.782, 5.5], [-4.63, 4.455, 5.5], [-0.0, 1.782, 5.5], [-1.544, 4.455, 5.5], [-10.802, 0.891, 5.5], [-12.345, 3.563, 5.5], [-7.715, 0.891, 5.5], [-9.258, 3.563, 5.5], [-4.629, 0.891, 5.5], [-6.172, 3.563, 5.5], [-1.543, 0.891, 5.5], [-3.086, 3.563, 5.5], [-13.888, 0.891, 5.5], [-15.431, 3.563, 5.5], [-12.345, 5.345, 7.149], [-13.888, 2.673, 7.149], [-9.259, 5.345, 7.149], [-10.802, 2.673, 7.149], [-6.172, 5.345, 7.149], [-7.716, 2.673, 7.149], [-3.086, 5.345, 7.149], [-4.629, 2.673, 7.149], [0.0, 5.345, 7.149], [-1.543, 2.673, 7.149], [-12.345, 1.782, 8.772], [-13.888, 4.455, 8.772], [-9.259, 1.782, 8.772], [-10.802, 4.455, 8.772], [-6.172, 1.782, 8.772], [-7.716, 4.455, 8.772], [-3.086, 1.782, 8.772], [-4.629, 4.455, 8.772], [0.0, 1.782, 8.772], [-1.543, 4.455, 8.772], [-10.802, 0.891, 8.772], [-12.345, 3.564, 8.772], [-7.716, 0.891, 8.772], [-9.259, 3.564, 8.772], [-4.629, 0.891, 8.772], [-6.172, 3.564, 8.772], [-1.543, 0.891, 8.772], [-3.086, 3.564, 8.772], [-13.888, 0.891, 8.772], [0.0, 3.564, 8.772], [-12.34, -0.002, 10.418], [-13.888, 2.673, 10.417], [-9.262, 0.004, 10.417], [-10.801, 2.674, 10.416], [-6.173, 0.003, 10.42], [-7.713, 2.676, 10.419], [-3.085, 0.001, 10.419], [-4.629, 2.673, 10.422], [0.002, -0.0, 10.419], [-1.54, 2.675, 10.421], [-12.337, 1.78, 12.054], [-13.886, 4.446, 12.098], [-9.26, 1.788, 12.079], [-10.8, 4.455, 12.092], [-6.178, 1.799, 12.083], [-7.706, 4.469, 12.071], [-3.084, 1.78, 12.079], [-4.626, 4.46, 12.069], [0.014, 1.779, 12.099], [-1.549, 4.453, 12.068], [-10.802, 0.893, 12.092], [-12.34, 3.562, 12.079], [-7.714, 0.907, 12.1], [-9.264, 3.569, 12.052], [-4.617, 0.897, 12.064], [-6.18, 3.573, 12.103], [-1.54, 0.888, 12.069], [-3.081, 3.569, 12.081], [-13.893, 0.884, 12.07], [-15.42, 3.554, 12.082], [-12.374, 0.034, 13.638], [-13.82, 2.637, 13.655], [-9.23, -0.028, 13.627], [-10.799, 2.674, 13.633], [-6.117, 0.046, 13.613], [-7.782, 2.722, 13.665], [-3.085, 0.003, 13.647], [-4.63, 2.679, 13.625], [-0.043, -0.033, 13.617], [-1.533, 2.668, 13.623], [-1.556, 6.509, 15.753], [-14.996, 8.757, 15.729], [-4.631, 4.167, 15.751], [-9.462, 6.487, 15.829], [-6.607, 7.334, 15.752], [-12.1, 4.218, 15.845], [-4.105, 6.721, 15.816], [-2.078, 9.301, 15.807], [-7.258, 4.681, 15.716], [-12.06, 6.972, 15.767], [-9.54, 9.069, 15.763], [-14.369, 6.08, 15.736], [-3.048, 7.984, 17.796], [-0.538, 4.661, 17.842], [-5.615, 5.942, 17.826], [-10.773, 7.973, 17.837], [-8.242, 4.366, 17.907], [-13.258, 6.096, 17.894], [-3.074, 5.314, 17.756], [-0.399, 7.298, 17.819], [-5.666, 8.641, 17.85], [-10.736, 5.296, 17.772], [-8.103, 7.038, 17.867], [-13.429, 8.76, 17.831], [-1.772, 6.178, 19.837], [-14.631, 7.96, 19.837], [-4.344, 4.396, 19.837], [-9.487, 6.178, 19.837], [-6.915, 7.96, 19.837], [-12.059, 4.396, 19.837], [-4.343, 7.069, 19.837], [-1.772, 8.85, 19.837], [-6.915, 5.287, 19.837], [-12.059, 7.069, 19.837], [-9.487, 8.85, 19.837], [-14.631, 5.287, 19.837], [-3.058, 7.96, 21.935], [-0.486, 4.396, 21.935], [-5.629, 6.178, 21.935], [-10.773, 7.96, 21.935], [-8.201, 4.396, 21.935], [-13.345, 6.178, 21.935], [-3.058, 5.287, 21.935], [-0.486, 7.069, 21.935], [-5.629, 8.85, 21.935], [-10.773, 5.287, 21.935], [-8.201, 7.069, 21.935], [-13.345, 8.85, 21.935]]}, "work_of_adhesion_is_capped": "The calculated work to part is larger than the metal's own work of cohesion, so the work of adhesion is the latter. The work to part is the interface's, and a margin of under about 0.1 J/m² doesn't settle which would break first.", "notes_on_the_results": {"warnings": ["The first layer's atoms have moved sideways against one another by 0.5 Å in rms, so that layer has turned or rearranged under the rest of the film, and the results are for that structure. In PET-MAD this placing takes 4.00 J/m² to part, against a median of 4.00 for all 16."]}, "run_times": ["search of a film's placings with PET-MAD (138 atoms): 63 s on 16 vCPUs (AMD EPYC).", "r²SCAN+rVV10 relaxation of a slab, 5 runs (48 to 138 atoms): 60 to 891 s each on 16 vCPUs (AMD EPYC, Intel Xeon)."]}